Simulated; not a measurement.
{"formula": "Ca(NH2)2", "space_group": "P2_1/c", "property": "relaxed structure and formation energy", "method": {"name": "r²SCAN", "program": "dft", "known_error": "On compounds other than oxides and halides in our tests, it missed measured formation enthalpies by 0.06 eV per atom and volumes by 1.6% on average. Its competing phases and elements may have used any of our builds. Put on one zero, their energies agreed within 0.13 meV per atom in nine of ten, but about one magnetic run in fifty ended in another state."}, "notes": ["A learned potential took the relaxation's first steps, and DFT finished it. No distortion of lower symmetry was looked for, except any that an order of spins or orbitals brings, so the crystal may be unstable against one.", "The hull is built from a list of measured and predicted phases of these elements, in the same method. Most of those were relaxed by a learned potential and then loosely by DFT, which in a few left the potential's cell as it was.", "The formation energy leaves out zero-point energy, which matters with so much hydrogen, and in our tests those of compounds rich in N–H bonds lay 0.06 to 0.19 eV per atom below their measured enthalpies.", "A label such as N1 counts that element's sites, in the structure's order.", "The formation energy is relative to fcc Ca, N₂ molecules and H₂ molecules.", "The gap in r²SCAN is typically 20 to 30% too narrow, by our tests."], "structure": {"cell": {"a": 6.344, "b": 7.196, "c": 6.263, "beta": 110.01}, "sites": [["Ca", "4e", 0.2501, 0.122, 0.0024], ["N", "4e", 0.0045, 0.643, 0.2778], ["N", "4e", 0.4729, 0.1144, 0.7512], ["H", "4e", 0.0396, 0.5922, 0.1415], ["H", "4e", 0.1266, 0.7407, 0.3429], ["H", "4e", 0.3909, 0.6838, 0.7603], ["H", "4e", 0.4279, 0.0275, 0.6139]], "relaxed_in": "r²SCAN", "before_relaxation": {"source": "a calculated one from the Materials Project", "space_group": "P2_1/c", "cell": {"a": 6.343, "b": 7.234, "c": 6.283, "beta": 110.15}, "sites": [["Ca", "4e", 0.2503, 0.1229, 0.0024], ["N", "4e", 0.0025, 0.6403, 0.2758], ["N", "4e", 0.4747, 0.1157, 0.7523], ["H", "4e", 0.0344, 0.5869, 0.1393], ["H", "4e", 0.1282, 0.7353, 0.3397], ["H", "4e", 0.3875, 0.6852, 0.7555], ["H", "4e", 0.4313, 0.0298, 0.6144]]}}, "values": {"formation_energy_eV_per_atom": -0.68, "energy_above_hull_meV_per_atom": 0, "cohesive_energy_eV_per_atom": 3.68, "band_gap_eV": 3.21, "gap_is_direct": false, "least_direct_gap_eV": 3.39, "density_g_per_cm3": 1.78, "volume_Å3_per_atom": 9.59, "magnetic_order": "none", "dimensions_of_bonding": 3, "is_polar": false, "nearest_neighbours_Å": {"N–H": 1.02, "Ca–N": 2.45}, "neighbours": {"Ca": "6 N at 2.45 to 2.57 Å [CaN₆ octahedron, angles 87 to 99°]", "N1 and N2": "2 H at 1.02 Å (103 to 104° apart) and 3 Ca at 2.45 to 2.57 Å", "H1, H2, H3 and H4": "1 N at 1.02 Å, facing 1 N at 2.77 to 2.99 Å (N–H···N 116 to 177°, beyond van der Waals contact)"}, "shortest_distances_of_other_pairs_Å": {"Ca–Ca": 3.62}, "lowest_mixture_of_other_formulas": [{"formula": "NH3", "space_group": "P2_13", "share_of_atoms": 0.571, "formation_energy_eV_per_atom": -0.34, "structure_is_from": "the Materials Project"}, {"formula": "CaNH", "space_group": "Pnma", "share_of_atoms": 0.429, "formation_energy_eV_per_atom": -0.927, "structure_is_by_analogy": true}], "energy_above_that_mixture_meV_per_atom": -89}, "measured": ["Measured on Ca(NH2)2 (anatase type, I41/amd): density 1.74 g/cm³ (pycnometry).", "Measured on Ca(NH2)2 (I41/amd): density 1.73 g/cm³.", "Measured on Ca(NH2)2 (I41/amd): formation enthalpy -384 kJ/mol.", "Measured on Ca(NH2)2 (I41/amd): formation enthalpy -383.4 kJ/mol.", "Measured on Ca(NH2)2 (I41/amd): formation enthalpy -0.5674 eV/atom (298.15 K)."], "notes_on_the_results": {"notes": ["Through its 6 N, Ca shares edges with 4 Ca, and corners with 4 Ca (Ca–N–Ca 171°).", "Another structure of this formula, one built by analogy with a form of SrN₂H₄, in space group I4_1/amd, lies 2 meV per atom above the crystal, which counts as a tie, and its volume is about 2% larger.", "The relaxed crystal is itself among the listed phases, one from the Materials Project, and the Materials Project or the COD lists a sample in its space group.", "No moments survive from a start with parallel spins.", "The band gap is indirect, from the zone-boundary point k = (0.5, 0, −0.5) to Γ. The least direct gap lies at Γ. Here k is in the reciprocal axes of the conventional cell."]}, "run_times": {"relaxation_and_ground_state": ["r²SCAN single point, 2 runs (28 atoms): 7 s (40 k-points, spin-polarised) and 10 s (144 k-points) on 16 vCPUs (AMD EPYC).", "r²SCAN relaxation (28 atoms, 40 k-points, 7 steps): 7 s on 16 vCPUs (AMD EPYC).", "r²SCAN single point with band energies (28 atoms, 40 k-points, bands at 85 k-points): 9 s on 16 vCPUs (AMD EPYC).", "r²SCAN single point with band energies (28 atoms, 40 k-points, bands at 10 k-points): 10 s on 4 vCPUs (AMD EPYC).", "Together these used 9.5 vCPU-minutes."]}}